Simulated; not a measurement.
{"series": "CH2CHCO* → CHCHCO* + H*, on the clean faces of conductors", "what_changes": "the face", "about": "These values are gathered from the members' own records, and the series may have further members that aren't given here. A pair of members is compared in the methods that have both. The methods disagree on it if two put it in opposite orders, each by more than any stated margin, and it's otherwise too close to tell if one is within that margin. Signs are counted likewise. A percentage is null where the mean size is within the margin. Agreement between methods doesn't show that they're right.", "quantities": [{"quantity": "the reaction's energy, in eV", "methods_and_checks": ["Plane-wave PAW DFT. rev-vdW-DF2 made the structures and vibrations, from starts that learned potentials proposed, and r²SCAN+rVV10, optB88-vdW and RPBE are single points on those structures. optB88-vdW is close kin to rev-vdW-DF2, so their agreement shows little, and RPBE has no dispersion, so it binds large fragments too weakly. A star marks what is adsorbed. Each fragment is alone in its cell on a clean face, where a film that grows is crowded and rough. Energies are electronic, with no zero-point energy unless they say so. Against 9 binding energies of H, O and small molecules on Ru, Rh and Ir, derived from measurements, the mean absolute error was 0.33 eV (29% of the mean size) in rev-vdW-DF2, 0.49 (43%) in r²SCAN+rVV10, 0.33 (29%) in optB88-vdW and 0.29 (25%) in RPBE. In rev-vdW-DF2, all of them were too strong. RPBE's error is mostly that of NH₃ and two alkanes, which it binds too weakly or not at all. In rev-vdW-DF2, 7 differences between them of over 0.2 eV (0.61 on average) were 25% off, and 100% had the right sign. So rev-vdW-DF2 missed our pass mark (0.2 eV and 25%, with differences under 50% off and 85% right in sign). Trends between faces are barely tested. No measured case had a halogen, a precursor or a large ligand, or was on Mo or a compound."], "members": [{"member": "Co(0001)", "rev-vdW-DF2": -0.12, "r²SCAN+rVV10": -0.03, "optB88-vdW": -0.08, "RPBE": -0.06}, {"member": "Ni(111)", "rev-vdW-DF2": -0.17, "r²SCAN+rVV10": -0.2, "optB88-vdW": -0.13, "RPBE": -0.09}, {"member": "Rh(111)", "rev-vdW-DF2": -0.02, "r²SCAN+rVV10": -0.14, "optB88-vdW": 0.09, "RPBE": 0.11}, {"member": "Ru(0001)", "rev-vdW-DF2": -0.36, "r²SCAN+rVV10": -0.4, "optB88-vdW": -0.31, "RPBE": -0.3}], "agreement": {"margin": 0.05, "all methods but RPBE": {"on_each_member's_sign": {"agree": 2, "disagree": 1, "too_close_to_tell": 1}, "on_each_pair's_order": {"agree": 4, "disagree": 1, "too_close_to_tell": 1}}, "all methods": {"on_each_member's_sign": {"agree": 2, "disagree": 1, "too_close_to_tell": 1}, "on_each_pair's_order": {"agree": 4, "disagree": 1, "too_close_to_tell": 1}}, "r²SCAN+rVV10 against rev-vdW-DF2": {"on_each_member's_sign": {"agree": 2, "disagree": 0, "too_close_to_tell": 2}, "on_each_pair's_order": {"agree": 4, "disagree": 1, "too_close_to_tell": 1}, "mean_difference": -0.025, "mean_absolute_difference_as_percent_of_the_mean_size": 41.8, "mean_absolute_difference_in_changes_between_members_as_percent_of_their_mean_size": 59.8}, "optB88-vdW against rev-vdW-DF2": {"on_each_member's_sign": {"agree": 3, "disagree": 0, "too_close_to_tell": 1}, "on_each_pair's_order": {"agree": 5, "disagree": 0, "too_close_to_tell": 1}, "mean_difference": 0.06, "mean_absolute_difference_as_percent_of_the_mean_size": 35.8, "mean_absolute_difference_in_changes_between_members_as_percent_of_their_mean_size": 20.6}, "RPBE against rev-vdW-DF2": {"on_each_member's_sign": {"agree": 3, "disagree": 0, "too_close_to_tell": 1}, "on_each_pair's_order": {"agree": 5, "disagree": 0, "too_close_to_tell": 1}, "mean_difference": 0.0825, "mean_absolute_difference_as_percent_of_the_mean_size": 49.3, "mean_absolute_difference_in_changes_between_members_as_percent_of_their_mean_size": 21.5}}}, {"quantity": "the barrier, as the rise from the reactants to the highest of them, the top and the products, in eV", "methods_and_checks": ["Plane-wave PAW DFT. rev-vdW-DF2 made the structures and vibrations, from starts that learned potentials proposed, and r²SCAN+rVV10, optB88-vdW and RPBE are single points on those structures. optB88-vdW is close kin to rev-vdW-DF2, so their agreement shows little, and RPBE has no dispersion, so it binds large fragments too weakly. A star marks what is adsorbed. Each fragment is alone in its cell on a clean face, where a film that grows is crowded and rough. Energies are electronic, with no zero-point energy unless they say so. Against 15 barriers of small molecules on Ru, Rh, Ir and NiAl, derived from measurements (three are those of functionals that match molecular beams, one of them RPBE), the mean absolute error was 0.41 eV (46% of the mean size) in rev-vdW-DF2, 0.50 (55%) in r²SCAN+rVV10, 0.35 (39%) in optB88-vdW and 0.16 (18%) in RPBE. On average rev-vdW-DF2 put the 7 from the gas 0.56 eV (77%) too low, the 5 splittings on the surface 0.29 eV (31%) too low and the 3 recombinations 0.28 eV (22%) too high. In rev-vdW-DF2, 29 differences between them of over 0.2 eV (0.87 on average) were 58% off, and 86% had the right sign. So rev-vdW-DF2 missed our pass mark (0.2 eV and 25%, with differences under 50% off and 85% right in sign). RPBE met it. Trends between faces are barely tested. No measured case had a halogen, a precursor or a large ligand, or was on Mo or a silicide."], "members": [{"member": "Co(0001)", "rev-vdW-DF2": 0.41, "r²SCAN+rVV10": 0.55, "optB88-vdW": 0.45, "RPBE": 0.49}, {"member": "Ni(111)", "rev-vdW-DF2": 0.45, "r²SCAN+rVV10": 0.43, "optB88-vdW": 0.51, "RPBE": 0.52}, {"member": "Rh(111)", "rev-vdW-DF2": 0.54, "r²SCAN+rVV10": 0.46, "optB88-vdW": 0.65, "RPBE": 0.66}, {"member": "Ru(0001)", "rev-vdW-DF2": 0.21, "r²SCAN+rVV10": 0.2, "optB88-vdW": 0.24, "RPBE": 0.24}], "agreement": {"margin": 0.05, "all methods but RPBE": {"on_each_member's_sign": {"agree": 4, "disagree": 0}, "on_each_pair's_order": {"agree": 3, "disagree": 2, "too_close_to_tell": 1}}, "all methods": {"on_each_member's_sign": {"agree": 4, "disagree": 0}, "on_each_pair's_order": {"agree": 3, "disagree": 2, "too_close_to_tell": 1}}, "r²SCAN+rVV10 against rev-vdW-DF2": {"on_each_member's_sign": {"agree": 4, "disagree": 0}, "on_each_pair's_order": {"agree": 3, "disagree": 1, "too_close_to_tell": 2}, "mean_difference": 0.0075, "mean_absolute_difference_as_percent_of_the_mean_size": 15.5, "mean_absolute_difference_in_changes_between_members_as_percent_of_their_mean_size": 65.0}, "optB88-vdW against rev-vdW-DF2": {"on_each_member's_sign": {"agree": 4, "disagree": 0}, "on_each_pair's_order": {"agree": 5, "disagree": 0, "too_close_to_tell": 1}, "mean_difference": 0.06, "mean_absolute_difference_as_percent_of_the_mean_size": 14.9, "mean_absolute_difference_in_changes_between_members_as_percent_of_their_mean_size": 25.2}, "RPBE against rev-vdW-DF2": {"on_each_member's_sign": {"agree": 4, "disagree": 0}, "on_each_pair's_order": {"agree": 5, "disagree": 0, "too_close_to_tell": 1}, "mean_difference": 0.075, "mean_absolute_difference_as_percent_of_the_mean_size": 18.6, "mean_absolute_difference_in_changes_between_members_as_percent_of_their_mean_size": 27.2}}}]}